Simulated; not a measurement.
{"formula": "Rb2KInF6", "space_group": "I4/m", "property": "dielectric response", "method": {"name": "r²SCAN perturbation theory, at 0 K", "program": "dft", "known_error": "In our tests against measurements, in r²SCAN, electronic permittivities of main-group and closed-shell compounds were typically 4% too high (65 crystals), and static ones under 20 were 4% off (85, mostly measured at room temperature)."}, "notes": ["The indices and the reflectance, at normal incidence, hold well below the gap and above the vibrations, and the polarisability is by Clausius and Mossotti's relation. A single permittivity is a mean over directions, and the single index and the reflectance follow from the mean electronic permittivity. The principal indices are listed lowest first, and the birefringence is their spread.", "Tensors have x along a and y in the plane of a and b, and a Born tensor is that of the atom at its site's listed position, with a row for each direction of the field. An element's sites are numbered in the structure's order.", "The listed frequencies are harmonic, at Γ and transverse, with each degenerate set given once, and a negative one is imaginary. Stability away from Γ wasn't calculated.", "The remaining notes are on the crystal's structure and ground state.", "The gap of a halide in r²SCAN is typically 25 to 35% too narrow, by our tests."], "caution": "Some of these results are doubtful; see the notes after them.", "structure": {"cell": {"a": 6.35, "c": 9.264}, "sites": [["Rb", "4d", 0, 0.5, 0.25], ["K", "2a", 0, 0, 0], ["In", "2b", 0, 0, 0.5], ["F", "4e", 0, 0, 0.2748], ["F", "8h", 0.2148, 0.3396, 0]], "relaxed_in": "r²SCAN", "starting_structure": "a measured one from the Crystallography Open Database"}, "values": {"static_permittivity": 7.69, "electronic_permittivity": 2.03, "ionic_permittivity": 5.66, "refractive_index": 1.43, "principal_refractive_indices": [1.424, 1.424, 1.432], "birefringence": 0.008, "reflectance_below_the_gap": 0.031, "electronic_polarisability_Å3_per_formula_unit": 11.4, "static_permittivity_tensor": [[8.67, 0, 0], [0, 8.67, 0], [0, 0, 5.74]], "electronic_permittivity_tensor": [[2.03, 0, 0], [0, 2.03, 0], [0, 0, 2.05]], "born_charges_e": [{"site": "Rb", "mean": 1.21, "tensor": [[1.16, -0.01, 0], [0.01, 1.16, 0], [0, 0, 1.3]]}, {"site": "K", "mean": 1.21, "tensor": [[1.21, 0.03, 0], [-0.03, 1.21, 0], [0, 0, 1.21]]}, {"site": "In", "mean": 2.9, "tensor": [[2.91, -0.01, 0], [0.01, 2.91, 0], [0, 0, 2.89]]}, {"site": "F1", "mean": -1.09, "tensor": [[-0.91, 0, 0], [0, -0.91, 0], [0, 0, -1.45]]}, {"site": "F2", "mean": -1.09, "tensor": [[-1.29, -0.24, 0], [-0.24, -1.02, 0], [0, 0, -0.95]]}], "infrared_active_frequencies_cm-1": [66, 101, 118, 162, 168, 210, 211, 448, 449], "permittivity_that_each_adds": [3.08, 0.45, 0.14, 0.7, 0.51, 0.16, 0.28, 0.12, 0.23], "other_optical_frequencies_cm-1": [-14, 81, 88, 114, 150, 202, 217, 381, 381, 499], "highest_polar_longitudinal_frequency_cm-1": 492}, "measured": ["Measured on KRb2InF6 (Fm-3m): highest zone-centre phonon 507 cm⁻¹ (Raman scattering)."], "ground_state": {"method": "r²SCAN", "program": "dft", "energy_above_hull_meV_per_atom": 0, "magnetic_order": "none"}, "notes_on_the_results": {"notes": ["Of the 5.66 that the ions add to the mean permittivity, 3.08 comes from the vibration at 66 cm⁻¹ (kinetic energy 57% Rb, 27% F and 14% In), 0.70 from that at 162 cm⁻¹ (47% K and 43% F) and 0.51 from that at 168 cm⁻¹ (65% K and 35% F).", "The lowest optical vibration's kinetic energy is 70% F and 30% Rb, and the highest one's 100% F.", "The lowest frequency is too near zero to tell whether the crystal would distort, since for such a vibration a real one under 26 cm⁻¹ can't be told from an imaginary one.", "By site, the lowest vibration's kinetic energy is 44% F1, 30% Rb and 26% F2.", "The structure's symmetry forbids piezoelectricity."]}, "run_times": {"this_property": ["r²SCAN DFPT Γ-point phonons, permittivity and Born charges with their ground state (10 atoms, 4×4×4 k-mesh, further k-points of its own for the field's response): 21 s on 16 vCPUs (AMD EPYC)."]}}